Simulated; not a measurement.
{"formula": "MgSn", "space_group": "R-3m", "property": "relaxed structure and formation energy", "method": {"name": "r²SCAN", "program": "dft", "known_error": "On alloys and other crystals with few anions or none in our tests, it missed measured formation enthalpies by 0.05 eV per atom and volumes by 1.5% on average. Its competing phases and elements may have used any of our builds. Put on one zero, their energies agreed within 0.13 meV per atom in nine of ten, but about one magnetic run in fifty ended in another state."}, "notes": ["The values with spin–orbit coupling rest on a further run, with no atom moved. All the others leave it out.", "The hull is built from a list of measured and predicted phases of these elements, in the same method. Most of those were relaxed by a learned potential and then loosely by DFT, which in a few left the potential's cell as it was.", "The states at the Fermi level are averaged over about 0.1 eV.", "The formation energy is relative to hcp Mg and grey Sn.", "The relaxed crystal is itself among the listed phases, one from the Materials Project.", "r²SCAN puts grey tin, the reference for Sn, about 0.1 eV per atom too far below white tin, the metal (against the real difference in Mehl et al., arXiv:2010.07168). So a metal's formation energy can be about 0.1 eV too high for each Sn atom, as our fit to measured intermetallics also finds, with a wide scatter. That changes its energy above the hull only where elemental Sn is a competing phase."], "caution": "Some of these results are doubtful; see the notes after them.", "structure": {"cell": {"a": 3.527, "c": 13.363}, "sites": [["Mg", "3a", 0, 0, 0], ["Sn", "3b", 0, 0, 0.5]], "relaxed_in": "r²SCAN", "before_relaxation": {"source": "a calculated one from the Alexandria database", "space_group": "R-3m", "cell": {"a": 3.379, "c": 14.676}, "sites": [["Mg", "3a", 0, 0, 0], ["Sn", "3b", 0, 0, 0.5]]}}, "values": {"formation_energy_eV_per_atom": -0.092, "energy_above_hull_meV_per_atom": 104, "cohesive_energy_eV_per_atom": 2.58, "band_gap_eV": 0.0, "states_at_fermi_level_per_eV_per_atom": 0.26, "unenhanced_sommerfeld_coefficient_mJ_per_K2_per_mol_of_atoms": 0.62, "density_g_per_cm3": 4.95, "volume_Å3_per_atom": 23.99, "magnetic_order": "none", "formation_energy_with_spin_orbit_eV_per_atom": -0.091, "band_gap_with_spin_orbit_eV": 0.0, "states_at_fermi_level_with_spin_orbit_per_eV_per_atom": 0.26, "dimensions_of_bonding": 3, "is_polar": false, "nearest_neighbours_Å": {"Mg–Sn": 3.02}, "neighbours": {"Mg": "6 Sn at 3.02 Å and 6 Mg at 3.53 Å", "Sn": "6 Mg at 3.02 Å and 6 Sn at 3.53 Å [distorted cuboctahedron]"}, "lowest_mixture_of_other_formulas": [{"formula": "Mg2Sn", "space_group": "Fm-3m", "share_of_atoms": 0.75, "formation_energy_eV_per_atom": -0.26, "structure_is_from": "the Materials Project"}, {"formula": "Sn", "share_of_atoms": 0.25}], "energy_above_that_mixture_meV_per_atom": 104}, "notes_on_the_results": {"notes": ["DFT reaches this structure both by itself and after a learned potential has taken the relaxation's first steps. No distortion of lower symmetry was looked for, except any that an order of spins or orbitals brings, so the crystal may be unstable against one.", "Another structure of this formula, one from the Materials Project in space group C2/m, lies 17 meV per atom above the crystal.", "Not all of this formula's structures in our list were calculated, and another may lie nearer to the crystal in energy than the one that is 17 meV per atom higher.", "No moments survive from a start with parallel spins."]}, "run_times": {"relaxation_and_ground_state": ["The learned potential PET-MAD, first guess at the structure, which DFT may not use (2 atoms): 12 s on 4 vCPUs (Intel Xeon).", "r²SCAN single point, 4 runs (2 atoms): from 5 s (196 k-points, spin-polarised) to 7 s (1,372 k-points, spin-polarised, light settings) on 4 vCPUs (AMD EPYC), summing to 22 s.", "r²SCAN relaxation, 3 runs (2 atoms): from 5 s (700 k-points, 2 steps) to 11 s (1,960 k-points, 5 steps) on 4 vCPUs (AMD EPYC), summing to 25 s.", "r²SCAN relaxation (2 atoms, 5,324 k-points, 5 steps): 8 s on 16 vCPUs (AMD EPYC).", "r²SCAN single point with band energies (2 atoms, 1,323 k-points, bands at 522 k-points): 8 s on 4 vCPUs (AMD EPYC).", "r²SCAN single point with density of states (2 atoms, 4,000 k-points): 15 s on 4 vCPUs (AMD EPYC).", "r²SCAN+SOC single point with density of states (2 atoms, 4,000 k-points): 13 s on 16 vCPUs (AMD EPYC).", "Together these used 11 vCPU-minutes."]}}